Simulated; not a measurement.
{"formula": "BaAu2Si2", "space_group": "P4/nmm", "property": "Mössbauer parameters", "of": {"nucleus": "197Au"}, "method": {"name": "r²SCAN", "program": "dft", "known_error": "Those of linear gold(I) were 11 to 38% too small, and those of square-planar gold(III) up to 1.9 mm/s off, most of all where the measured one is near zero."}, "notes": ["Spin–orbit coupling is left out, which can move the gradients at and beside Au. In our tests it moved some heavy elements' by next to nothing, and Bi's in Bi₂Se₃ by over half.", "The line was fitted to shifts from −1.47 to +2.45 mm/s, so one outside that range may be further off."], "caution": "The crystal's structure or ground state is in some doubt; see the notes after the results.", "values": {"sites": {"Au1": {"isomer_shift_mm_per_s": null, "quadrupole_splitting_mm_per_s": -0.52, "Vzz_1e21_V_per_m2": -4.87, "asymmetry": 0, "Vzz_axis": "along c"}, "Au2": {"isomer_shift_mm_per_s": null, "quadrupole_splitting_mm_per_s": null}}}, "structure": {"origin_choice": 2, "cell": {"a": 4.524, "c": 10.427}, "sites": [["Ba", "2c", 0.25, 0.25, 0.2519], ["Au", "2a", 0.75, 0.25, 0], ["Au", "2c", 0.25, 0.25, 0.6196], ["Si", "2b", 0.75, 0.25, 0.5], ["Si", "2c", 0.25, 0.25, 0.8747]], "relaxed_in": "r²SCAN", "starting_structure": "a calculated one from the Open Quantum Materials Database"}, "ground_state": {"method": "r²SCAN", "program": "dft", "energy_above_hull_meV_per_atom": 65, "magnetic_order": "none"}, "notes_on_the_results": {"notes": ["The parameters are for atoms at rest. Velocities are for the γ ray of 77.3 keV. The splitting has the sign of eQVzz, for the ground level's tabulated quadrupole moment Q of +547 mb (Stone, IAEA, INDC(NDS)-0833, 2021). A site's number counts its element's sites in the structure's order.", "At Au1 the isomer shift comes out as +2.95 mm/s.", "At Au2 the isomer shift comes out as +4.06 mm/s.", "At Au2 the calculation gives a quadrupole splitting of −0.02 mm/s, from Vzz = −0.147 along c (towards a neighbouring Si) and η = 0 (a coarser mesh of k-points changes it by 0.09 mm/s), with Vzz in 10²¹ V/m². The mesh changes the quadrupole splitting by more than its size, so it isn't given as a value.", "By Löwdin's projections in the DFT code, Au1's d orbitals hold 9.57 electrons, and dxy + dx²−y² − (dxz + dyz)/2 − dz² is +0.01, with z along the axis of Vzz; Au2's d orbitals hold 9.50 electrons, and dxy + dx²−y² − (dxz + dyz)/2 − dz² is −0.04, with z along the axis of Vzz. These counts move charge from anions to cations, so they compare only between sites with like neighbours, and to about 0.03 electron. A positive imbalance makes Vzz more positive, but uneven p orbitals, which aren't counted, often outweigh it.", "The isomer shift is against a source in Pt, from the density at the nucleus by a straight line that is fitted to the measured shifts of 12 sites. It misses those by nearly a fifth of their range, so the shift isn't given as a value.", "The remaining notes are on the crystal's structure and ground state.", "Another structure of this formula, one built by analogy with a form of BaAu₂Ge₂, in space group I4/mmm, lies 6 meV per atom below the crystal."]}, "run_times": {"this_property": ["r²SCAN single point with electric field gradients (10 atoms, 1,960 k-points): 67 s on 4 vCPUs (Intel Xeon).", "r²SCAN single point with electric field gradients on a coarser k-mesh as a check (10 atoms, 864 k-points): 52 s on 4 vCPUs (Intel Xeon).", "r²SCAN single point (10 atoms, 432 k-points): 26 s on 4 vCPUs (Intel Xeon).", "Together these used 9.7 vCPU-minutes."]}}